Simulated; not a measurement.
{"formula": "Co4GeAs3", "space_group": "Pm", "property": "magnetic moments under pressure", "method": {"name": "r²SCAN, from cells of slightly less and more volume with the shape and atoms relaxed, at 0 K", "program": "dft", "known_error": "In our tests of r²SCAN on three strongly magnetic metals, the net moment's fall with pressure was within 12% of the measured one in two of them, but three times too small in YFe₂, and in 29 crystals whose d ln m/d ln V was 1 or more, another meta-GGA found no magnetic order in half, and typically differed by a factor of two in the rest."}, "notes": ["The remaining notes are on the crystal's structure and ground state.", "r²SCAN puts the magnetic metals Cr, Fe and Co too low in energy beside many of their compounds, so one that has been made can seem unstable, most of all where that element is among its competing phases."], "caution": "The crystal's structure or ground state is in some doubt; see the notes after the results.", "values": {"log_moment_slope_with_log_volume": 2.95, "hydrostatic_bulk_modulus_GPa": 170}, "structure": {"cell": {"a": 5.215, "b": 3.434, "c": 5.81, "beta": 90.13}, "sites": [["Co", "1a", 0, 0, 0], ["Co", "1a", 0.4971, 0, 0.9016], ["Co", "1b", 0.0017, 0.5, 0.3946], ["Co", "1b", 0.4956, 0.5, 0.4955], ["Ge", "1a", 0.7999, 0, 0.6106], ["As", "1a", 0.2993, 0, 0.2854], ["As", "1b", 0.1911, 0.5, 0.7791], ["As", "1b", 0.6999, 0.5, 0.1109]], "relaxed_in": "r²SCAN", "starting_structure": "a guess, made by putting other elements into another crystal's structure, and relaxing or resizing it with learned potentials"}, "ground_state": {"method": "r²SCAN", "program": "dft", "energy_above_hull_meV_per_atom": 3, "magnetic_order": "ferromagnetic", "kind_of_order_is_decided_in_this_method": false}, "notes_on_the_results": {"notes": ["With 2% less and more volume (steps of 0.02 in ln V), and the shape and atoms relaxed, in the same magnetic order, the pressure changes by +3.56 and −3.23 GPa, which is a bulk modulus of 170 GPa. Each 1% of volume changes a by 0.26%, b by 0.33% and c by 0.41%, and the angles too.", "The integral of the spin density's size, which is 0.09 μB per atom, changes by −5.40% when squeezed and by +6.42% when stretched, so d ln m/d ln V is 2.95. The net moment changes by −0.020 and +0.025 μB per formula unit.", "The remaining notes are on the crystal's structure and ground state.", "The magnetic order is undecided, since the lowest states are too close to rank with confidence. DFT often gives a metal weak moments that the real one lacks, so this one's may not be real."]}, "run_times": {"this_property": ["r²SCAN relaxation in a fixed cell, 7 runs (8 atoms, 840 k-points, spin-polarised): from 46 s (2 steps) to 85 s (4 steps) on 16 vCPUs, summing to 7.4 min."]}}